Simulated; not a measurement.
{"formula": "Na2W2O7", "space_group": "Cmce", "property": "relaxed structure and ground state", "method": {"name": "PBE0", "program": "dft", "in_general": "The crystal is relaxed with density functional theory in a plane-wave PAW code, using PBE0, a hybrid functional with a quarter of exact exchange, with spin. DFT starts from a learned potential's guess (PET-MAD or PET-OMat) where that lies near the starting structure, and from the starting structure too where the guess goes far. A few collinear magnetic orders are tried wherever a moment survives, and the relaxation keeps the starting symmetry unless such an order lowers it. All this is at 0 K, for perfectly ordered crystals, without zero-point energy, spin–orbit coupling, a Hubbard U or long-range dispersion forces. Here r²SCAN relaxes each crystal first and searches its magnetic orders. PBE0 then relaxes it again on a coarser k-mesh, and its energy is corrected to the usual mesh by the change that r²SCAN shows between the two. In HSE06, where we tested it, that leaves an error of about 2 meV per atom in an insulator, and up to 20 in a metal. Where both functionals give a crystal no moments and a gap of over 0.15 eV, and r²SCAN shows that the coarser mesh displaces its structure, that is corrected in the same way."}, "values": {"volume_Å3_per_atom": 14.63, "density_g_per_cm3": 5.42, "formation_energy_eV_per_atom": -2.174, "band_gap_eV": 6.33, "least_direct_gap_eV": 6.33, "magnetic_order": "none"}, "structure": {"cell": {"a": 7.212, "b": 11.987, "c": 14.897}, "sites": [["Na", "8d", 0.2494, 0, 0], ["Na", "8f", 0, 0.1693, 0.3467], ["W", "8e", 0.25, 0.412, 0.25], ["W", "8f", 0, 0.2468, 0.5861], ["O", "8f", 0, 0.1247, 0.0316], ["O", "8f", 0, 0.1263, 0.7799], ["O", "8f", 0, 0.1413, 0.5037], ["O", "16g", 0.2037, 0.0028, 0.3375], ["O", "16g", 0.2021, 0.2329, 0.6555]], "relaxed_in": "PBE0", "starting_structure": "a measured one from the Crystallography Open Database", "before_relaxation": {"space_group": "Cmce", "cell": {"a": 7.216, "b": 11.899, "c": 14.716}, "sites": [["Na", "8d", 0.2493, 0, 0], ["Na", "8f", 0, 0.1741, 0.3443], ["W", "8e", 0.25, 0.4139, 0.25], ["W", "8f", 0, 0.2469, 0.5854], ["O", "8f", 0, 0.1245, 0.0289], ["O", "8f", 0, 0.1256, 0.7816], ["O", "8f", 0, 0.141, 0.5019], ["O", "16g", 0.1991, 0.0073, 0.3361], ["O", "16g", 0.2042, 0.2323, 0.6554]]}}, "measured": ["Measured at an unlisted temperature: a = 7.216 Å, b = 11.899 Å and c = 14.716 Å (Okada et al., Acta Crystallographica B 31, 1200, 1975; COD 2106575). The relaxed volume is 1.9% larger. In the measured cell, the relaxed fractional coordinates put every atom within 0.07 Å of its measured place."], "notes_on_the_results": {"notes": ["Relaxed Na₂W₂O₇: space group Cmce, 44 atoms in the primitive cell, 14.63 Å³ per atom, 5.42 g/cm³", "Neighbours: Na1 has 6 O (2 at 2.39, 2 at 2.44 and 2 at 2.48 Å) [NaO₆ octahedron, angles 82 to 108°]. Na2 has 6 O at 2.36 to 2.65 Å. W1 has 6 O (2 at 1.73, 2 at 1.91 and 2 at 2.26 Å) [WO₆ octahedron, uneven bonds, angles 79 to 102°]. W2 has 4 O (1 at 1.74, 1 at 1.76 and 2 at 1.79 Å) [WO₄ tetrahedron]. O1 and O4 have 1 W at 1.73 to 1.74 Å and 2 Na at 2.39 to 2.48 Å. O2 has 2 W at 1.91 Å (141° apart) and 1 Na at 2.65 Å. O3 has 1 W at 1.76 Å and 3 Na (1 at 2.36 and 2 at 2.48 Å). O5 has 2 W at 1.79 and 2.26 Å and 1 Na at 2.45 Å. The shortest Na–Na distance is 3.55 Å, W–W 3.58 Å and Na–W 3.69 Å.", "Formation energy: −2.174 eV per atom, from bcc Na (space group Im-3m), bcc W (space group Im-3m) and O₂ molecules.", "Magnetism: no moments.", "r²SCAN had relaxed the crystal to 14.35 Å³ per atom.", "Band gap (PBE0): 6.33 eV, direct, at a point near k = (0.45, 0.02, 0.11). On this structure r²SCAN's gap is 4.45 eV, from a point near k = (0.67, 0, 0) to a point near k = (0.47, 0.06, 0.11), and its least direct gap is 4.46 eV. Here k is in the reciprocal axes of the conventional cell."]}, "run_times": {"this_calculation": ["The learned potential PET-MAD, first guess at the structure, which DFT may not use (44 atoms): 14 s on 4 vCPUs (AMD EPYC).", "r²SCAN single point, 3 runs (44 atoms): from 9 s (16 k-points, spin-polarised) to 25 s (64 k-points) on 16 vCPUs (AMD EPYC), summing to 49 s.", "r²SCAN single point (44 atoms, 12 k-points): 29 s on 4 vCPUs (Intel Xeon).", "r²SCAN relaxation (44 atoms, 16 k-points, 6 steps): 12 s on 16 vCPUs (AMD EPYC).", "PBE0 relaxation (44 atoms, 12 k-points, 6 steps): 2.3 min on 16 vCPUs (AMD EPYC).", "r²SCAN single point with band energies, 3 runs (44 atoms, 16 k-points): from 15 s (bands at 43 k-points) to 23 s (bands at 48 k-points) on 16 vCPUs (AMD EPYC), summing to 60 s.", "PBE0 single point with band energies (44 atoms, 12 k-points, bands at 3 k-points): 57 s on 16 vCPUs (AMD EPYC).", "Together these used 88 vCPU-minutes."]}}